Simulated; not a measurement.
{"material": "Al0.75Sc0.25N with La on 16.7% of the cation sites, as a (0001) film at -1% biaxial strain", "series": ["Wurtzites with 8 La on cation sites, in a cell of 48 formula units, as a film at -1% strain: the host changes", "Al0.75Sc0.25N with 8 X on cation sites, in a cell of 48 formula units, as a film at -1% strain: the element X changes", "Al0.75Sc0.25N with n La on cation sites, in a cell of 48 formula units, as a film at -1% strain: the number n changes", "Al0.75Sc0.25N with 8 La on cation sites, in a cell of 48 formula units, as a film: the strain changes"], "method": "Plane-wave PAW DFT in our DFT code, with static nuclei, in a neutral periodic cell of 48 formula units, Al28Sc12La8N48. Structures were searched with the learned potential PET-MAD, which also proposed the steps, and relaxed on r²SCAN+rVV10's forces at the k-point (¼, ¼, ¼). Values in r²SCAN, PBEsol and LDA are each relaxed again in that functional, on its own lattice, and HSE06's are single points on the r²SCAN+rVV10 structures. Energies, gaps and charges are taken on four k-points that include Γ, after a search for lower electronic states, which also tries spin in the main method, and in the others if the gap is narrow. A gap is between the last filled and the first empty level there, a defect's included. The smooth cutoff is centred at 570 eV, or 510 eV in HSE06. The film is a bulk cell with no surfaces, whose plane is held at this strain from the same composition's stress-free wurtzite phase (positive is tensile). Its height is free. The cations are in one fixed quasi-random arrangement. Coordinations are Hoppe's effective ones, with their weighted bond lengths. The layered structure is the wurtzite's own cell, relaxed with each column's mean buckling held at zero, so it needn't be a minimum. Two cells' levels are lined up by the mean electrostatic potential at their N atoms. There is no vibrational, surface or interface energy.", "known_errors": ["The checks against measurements give mean differences, for r²SCAN+rVV10 unless another method is named. Our marks were set beforehand. A value's is in brackets, and changes between compositions or stresses have to be within 50% of their size, with 80% going the right way.", "The lattice constant a, against AlScN and GaScN films: 0.8% off on 13 values (mark 1%); the changes are 31% off; 9 of 9 go the right way. This met our marks.", "The ratio c/a, against AlScN, AlBN, GaScN and ZnMgO films: 0.9% off on 20 values (mark 1.5%); the changes are 33% off; 12 of 12 go the right way. This met our marks.", "The HSE06 gap, against AlScN, AlBN, AlYN and ZnMgO films: 12% off on 13 values (mark 10%); the changes are 39% off; 7 of 8 go the right way. This missed our marks.", "The dopant's share past which rock salt is lower than wurtzite, against where it first appears in films: 33% off on 4 values (mark 25%). This missed our marks. It's 49% against 35 to 40% in AlScN, 37% against 58% in ZnMgO, and 19% against 30% in AlCrN.", "Other dopants weren't checked, nor the effects of vacancies or strain.", "VASP's r²SCAN+rVV10 differs by 1% on 7 energies (of 339 meV per formula unit on average).", "In undoped crystals, on 33 energies (of 350 meV per formula unit on average), the differences from the RPA are 3% for r²SCAN+rVV10, 5% for r²SCAN, 9% for PBEsol, 6% for LDA and 4% for HSE06.", "A doped cell's stress-free phases are searched twice, the second time harder. So a lower form may remain.", "Another quasi-random arrangement of the dopants changed 36 energies between phases by 5% on average, and 27 meV per formula unit at most."], "energy_over_the_wurtzite_phase_meV_per_formula_unit": {"layered hexagonal (held flat)": {"r²SCAN+rVV10": 349.4, "r²SCAN": 344.5, "PBEsol": 317.4, "LDA": 323.7, "HSE06": 347.9, "methods_agree_on_the_sign": "yes"}}, "lowest_of_these": {"r²SCAN+rVV10": "wurtzite", "r²SCAN": "wurtzite", "PBEsol": "wurtzite", "LDA": "wurtzite", "HSE06": "wurtzite"}, "changes": {"from": "Al0.75Sc0.25N with La on 16.7% of the cation sites, as a (0001) film at 0% biaxial strain", "the layered hexagonal (held flat) phase's energy over the wurtzite phase's, in meV per formula unit": {"r²SCAN+rVV10": 41.1, "r²SCAN": 36.4, "PBEsol": 46.3, "LDA": 48.6, "HSE06": 39.8, "methods_agree_on_the_sign": "yes"}, "the wurtzite phase's gap, in eV": {"r²SCAN+rVV10": 0.01, "r²SCAN": 0.0, "PBEsol": -0.01, "LDA": 0.0, "HSE06": 0.0, "methods_agree_on_the_sign": "too close to tell"}, "the wurtzite phase's last filled and first empty levels, in eV": {"HSE06": [0.01, 0.01]}}, "phases": {"wurtzite": {"search": "PET-MAD relaxed 17 starts, of which 17 kept this phase, and r²SCAN+rVV10 refined 1.", "r²SCAN+rVV10": {"a_A": 3.33, "c_A": 5.262, "c_over_a": 1.58, "mean_u": 0.3882, "least_and_most_buckling_of_a_column_A": [0.25, 0.78], "volume_per_cation_site_A3": 25.27, "by_element": {"Al": {"coordination": 3.9, "bond_A": 1.916, "bader_charge_e": 2.48}, "La": {"coordination": 4.0, "bond_A": 2.337, "bader_charge_e": 1.79}, "Sc": {"coordination": 4.0, "bond_A": 2.1, "bader_charge_e": 1.88}, "N": {"coordination": 3.4, "bond_A": 1.964, "bader_charge_e": -2.21}}, "mean_stress_in_the_plane_GPa": -2.3}, "r²SCAN": {"a_A": 3.336, "c_A": 5.274}, "PBEsol": {"a_A": 3.334, "c_A": 5.241}, "LDA": {"a_A": 3.307, "c_A": 5.195}, "gap_eV": {"r²SCAN+rVV10": 2.51, "r²SCAN": 2.54, "PBEsol": 2.07, "LDA": 2.11, "HSE06": 3.28}}, "layered hexagonal (held flat)": {"r²SCAN+rVV10": {"a_A": 3.33, "c_A": 5.156, "c_over_a": 1.548, "mean_u": 0.5, "least_and_most_buckling_of_a_column_A": [0.0, 0.0], "volume_per_cation_site_A3": 24.76, "by_element": {"Al": {"coordination": 3.5, "bond_A": 1.86, "bader_charge_e": 2.48}, "La": {"coordination": 3.6, "bond_A": 2.3, "bader_charge_e": 1.78}, "Sc": {"coordination": 4.0, "bond_A": 2.064, "bader_charge_e": 1.85}, "N": {"coordination": 3.0, "bond_A": 1.909, "bader_charge_e": -2.21}}, "mean_stress_in_the_plane_GPa": -14.3}, "r²SCAN": {"a_A": 3.336, "c_A": 5.26}, "PBEsol": {"a_A": 3.334, "c_A": 4.96}, "LDA": {"a_A": 3.307, "c_A": 4.881}, "gap_eV": {"r²SCAN+rVV10": 2.08, "r²SCAN": 2.19, "PBEsol": 1.52, "LDA": 1.44, "HSE06": 2.89}, "last_filled_and_first_empty_levels'_shifts_from_the_wurtzite_phase_eV": {"HSE06": [0.31, -0.08]}}}, "r²SCAN+rVV10_structure_of_the_wurtzite_phase": {"cell_A": [[9.99, 0.0, 0.0], [0.0, 11.536, 0.0], [0.0, 0.0, 10.524]], "fractional_positions": {"Al": "0.0046 0.0014 0.0045; 0.1636 0.2405 0.0219; 0.9959 0.1564 0.2475; 0.1685 0.4136 0.2266; 0.9957 0.0027 0.4963; 0.9979 0.1473 0.7521; 0.0030 0.4894 0.0201; 0.1658 0.9290 0.2535; 0.0078 0.5133 0.5057; 0.1568 0.7621 0.5162; 0.9999 0.6759 0.7590; 0.1589 0.9213 0.7488; 0.3480 0.1641 0.2520; 0.5003 0.4059 0.2630; 0.5163 0.2492 0.4900; 0.3385 0.4975 0.0205; 0.4942 0.7554 0.0119; 0.5026 0.9255 0.2484; 0.4840 0.7520 0.4909; 0.4901 0.9173 0.7586; 0.8506 0.2387 0.0037; 0.6697 0.1707 0.2401; 0.8366 0.2431 0.4948; 0.6739 0.1564 0.7584; 0.8364 0.7598 0.0151; 0.8339 0.9335 0.2428; 0.6537 0.4933 0.4875; 0.8466 0.9201 0.7732", "La": "0.1724 0.2562 0.4788; 0.1728 0.4181 0.7813; 0.0164 0.6725 0.2509; 0.6639 0.0195 0.5096; 0.8381 0.3996 0.7300; 0.6711 0.4829 0.0028; 0.8120 0.7550 0.5042; 0.6557 0.6748 0.7676", "Sc": "0.1685 0.7538 0.9799; 0.3212 0.9928 0.0091; 0.4921 0.2491 0.9951; 0.3353 0.9866 0.4869; 0.3314 0.1554 0.7499; 0.4912 0.4057 0.7176; 0.3363 0.6847 0.2444; 0.3322 0.5173 0.4705; 0.3339 0.6743 0.7361; 0.6677 0.9982 0.9823; 0.8375 0.3960 0.2669; 0.6562 0.6723 0.2332", "N": "0.0067 0.0024 0.1865; 0.1702 0.2390 0.2096; 0.9790 0.1560 0.4269; 0.1522 0.4473 0.4139; 0.9975 0.9940 0.6870; 0.1509 0.2289 0.7023; 0.0050 0.1593 0.9437; 0.1738 0.4115 0.0091; 0.9980 0.4807 0.1938; 0.1894 0.7866 0.1686; 0.0117 0.6712 0.4698; 0.1468 0.9163 0.4381; 0.0082 0.5291 0.6850; 0.1555 0.7620 0.7057; 0.9874 0.6527 0.9558; 0.1508 0.9262 0.9273; 0.3339 0.0055 0.2119; 0.5016 0.2514 0.1934; 0.3753 0.1563 0.4319; 0.4993 0.4038 0.4444; 0.3286 0.9869 0.6945; 0.5209 0.2250 0.6753; 0.3171 0.1648 0.9516; 0.4612 0.4122 0.9197; 0.3460 0.4951 0.2052; 0.4952 0.7740 0.1859; 0.3135 0.6968 0.4470; 0.5020 0.8995 0.4233; 0.3363 0.5102 0.6645; 0.4887 0.7773 0.6689; 0.3501 0.6548 0.9496; 0.4857 0.9025 0.9371; 0.6619 0.0096 0.1960; 0.8389 0.2283 0.1818; 0.6780 0.2031 0.4154; 0.8442 0.4167 0.4707; 0.6675 0.9900 0.7493; 0.8328 0.2006 0.6712; 0.6821 0.1828 0.9356; 0.8744 0.3935 0.9542; 0.6618 0.4827 0.2197; 0.8245 0.7756 0.1967; 0.6172 0.6471 0.4339; 0.8483 0.9342 0.4203; 0.6515 0.4968 0.6681; 0.8520 0.7667 0.7270; 0.6669 0.6871 0.9955; 0.8521 0.9162 0.9543"}}, "run_times": ["one phase's search with PET-MAD, and its r²SCAN+rVV10 relaxations in our DFT code, 2 runs (96 atoms): 244 to 362 s each on 4 vCPUs (AMD EPYC).", "one phase's r²SCAN+rVV10 relaxations in our DFT code as a clamped film, with starts and steps from PET-MAD (96 atoms): 114 s on 8 vCPUs (AMD EPYC).", "one route's r²SCAN+rVV10 relaxations and elastic bands in our DFT code, with starts and steps from PET-MAD (96 atoms): 2,179 s on 8 vCPUs (Intel Xeon).", "r²SCAN+rVV10 single points in our DFT code, with a search for lower electronic states and Bader charges (96 atoms): 999 s on 8 vCPUs (Intel Xeon).", "the phases, bands and saddle relaxed again in r²SCAN, in our DFT code, with steps from PET-MAD (96 atoms): 1,874 s on 8 vCPUs (Intel Xeon).", "r²SCAN single points in our DFT code, with a search for lower electronic states (96 atoms): 749 s on 8 vCPUs (Intel Xeon).", "the phases, bands and saddle relaxed again in PBEsol, in our DFT code, with steps from PET-MAD (96 atoms): 752 s on 8 vCPUs (AMD EPYC).", "PBEsol single points in our DFT code, with a search for lower electronic states (96 atoms): 97 s on 8 vCPUs (Intel Xeon).", "the phases, bands and saddle relaxed again in LDA, in our DFT code, with steps from PET-MAD (96 atoms): 1,293 s on 8 vCPUs (Intel Xeon).", "LDA single points in our DFT code, with a search for lower electronic states (96 atoms): 86 s on 8 vCPUs (AMD EPYC).", "HSE06 single points in our DFT code, with a search for lower electronic states (96 atoms): 1,254 s on 16 vCPUs (Intel Xeon)."]}